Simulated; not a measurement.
{"formula": "Zn5Te4S", "space_group": "Imm2", "property": "point defect", "of": {"defect": "Zn vacancy", "site": ["Zn", "2a", 0, 0, 0]}, "method": {"name": "HSE06 supercell at one k-point, with the atoms held where r²SCAN+rVV10 left them after a search in PBEsol, and corrected for its size", "program": "VASP 6.6.1, with our DFT code for the band gap and the permittivities, and pydefect 0.10.1 for the correction", "known_error": "This sort of defect wasn't checked systematically, but donors' levels deeper than 0.1 eV were 0.3 eV from measured ones on average, and anion vacancies' 0.5 eV; it binds localised holes less deeply than our study in r²SCAN, by up to 2 eV in the widest gaps."}, "notes": ["Charges from +2 to −2 were calculated, in a supercell of 50 atoms whose images lie 10.3 Å apart. There, at one mean-value k-point, away from Γ, VASP relaxed 25 defect structures with PBEsol, and then, with r²SCAN+rVV10, the best at each charge that the defect held. A relaxation stops, often at its first step in the second functional, once it is predicted to gain under 4 meV more in the first or 8 meV in the second, and that gain is counted. One that runs out of steps may have up to 50 meV left. The size correction (after Kumagai and Oba) uses a static permittivity of 10.1 to 10.5 by axis. Of three sites it is on the one that is lowest at a charge of −2, by 0.18 and 0.24 eV in PBEsol. Its other charges were started only there, and on another site its levels may differ.", "At a charge of 0 or above, the vacancy's holes can bond the anions around it in many ways. So further starting structures brought those anions together, or moved one towards the empty site. The most promising new structures, if any, were also relaxed in r²SCAN+rVV10, and count where it finds them clearly lower. A still lower one isn't ruled out.", "The remaining notes are on the crystal's structure and ground state.", "The gap in r²SCAN+rVV10 is typically 20 to 30% too narrow, by our tests.", "With spin–orbit coupling a gap in r²SCAN+rVV10 is usually too narrow, so it needn't be nearer the real one than the gap without."], "caution": "Some of these results are doubtful; see the notes after them.", "values": {"host_band_gap_eV": 1.97, "stable_charges": [0, -1, -2], "further_charges_may_be_stable": true, "transition_levels": [{"charges": "0/-1", "above_valence_band_eV": null, "below_conduction_band_eV": null}, {"charges": "-1/-2", "above_valence_band_eV": 0.55, "below_conduction_band_eV": 1.42}]}, "structure": {"cell": {"a": 4.204, "b": 21.059, "c": 5.909}, "sites": [["Zn", "2a", 0, 0, 0], ["Zn", "4d", 0, 0.2007, 0.0522], ["Zn", "4d", 0, 0.4113, 0.0535], ["Te", "4d", 0, 0.0953, 0.2894], ["Te", "4d", 0, 0.3048, 0.2916], ["S", "2b", 0, 0.5, 0.2928]], "relaxed_in": "r²SCAN+rVV10", "starting_structure": "a calculated one, made by putting other elements into a structure from the Materials Project or the Crystallography Open Database and relaxing it with the learned potential PET-OMat"}, "ground_state": {"method": "r²SCAN+rVV10", "program": "our DFT code", "energy_above_hull_meV_per_atom": 30, "magnetic_order": "none"}, "notes_on_the_results": {"notes": ["VASP then ran HSE06 on two of the defect's structures and on the perfect cell, with the atoms held. Those are the states that were stable in r²SCAN or might become so, and the hybrid hasn't tested any other charge. The valence-band top is the perfect cell's highest level, moved by r²SCAN's step from its k-point to the true top, and the gap of 2.0 eV is HSE06's by our DFT code. These values leave out spin–orbit coupling, which narrows the ground state's gap by 0.16 eV.", "As the Fermi level rises through the gap, the defect's charge goes from 0 to −1, then −2. (0/−1) isn't settled: at a charge of 0, a further hole may well be held like the one before it, but this method can't show by how much. (−1/−2) lies 0.55 eV above the valence-band top and 1.42 eV below the conduction-band bottom. It isn't known whether the defect can turn positive.", "Counting from the valence-band top, the study from r²SCAN+rVV10's energies, in the same gap, has (0/−1) not settled; (−1/−2) at 0.67 eV. That study's energy at a charge of −1 isn't plain r²SCAN's, whose self-interaction tends to spread a carrier. The trapped hole's energy is taken from its orbital, as calculated in the same structure without that carrier.", "At a charge of −2, its 2 nearest S (at first 2.43 Å away) move about 0.15 Å outwards, and its 2 nearest Te (at first 2.64 Å away) move about 0.2 Å inwards. At a charge of −1, with one unpaired electron and 65% of the atoms' spin on two Te, its 2 nearest S (at first 2.43 Å away) move about 0.15 Å outwards, and its 2 nearest Te (at first 2.64 Å away) move by 0.1 to 0.3 Å inwards.", "With self-interaction taken out, the study in r²SCAN traps a hole 0.67 eV from the valence-band top, at a charge of −1. Methods can differ by half an eV or more on such a carrier, even on one structure."]}, "run_times": {"this_property": ["Our DFT code, r²SCAN single point, 2 runs (10 atoms): 11 s (40 k-points) and 23 s (200 k-points) on 4 vCPUs (AMD EPYC).", "Our DFT code, r²SCAN single point with band energies, 3 runs (10 atoms): from 10 s (40 k-points, bands at 8 k-points) to 23 s (40 k-points, bands at 60 k-points) on 4 vCPUs, summing to 46 s.", "Our DFT code, HSE06 single point with band energies (10 atoms, 48 k-points, bands at 1 k-point): 91 s on 16 vCPUs (AMD EPYC).", "Our DFT code, r²SCAN DFPT Γ-point phonons, permittivity and Born charges with their ground state (10 atoms, 64 k-points, 432-point k-mesh for the density and further k-points of its own for the field's response): 7.2 min on 4 vCPUs (Intel Xeon Platinum 8488C).", "pydefect, finite-size charge corrections, 27 runs: 2 to 3 s each on 4 vCPUs, summing to 59 s.", "Its runs, timed or not, include those on the perfect crystal, and the semilocal search for the defect's structures."]}}